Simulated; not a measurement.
{"material": "amorphous SiO₂/largely crystalline HfO₂ with an oxide layer of 75% Sn and 25% Tc", "family": "dipole layers between amorphous silica and largely crystalline hafnia", "design": {"dopant": "Tc", "codopant": "Sn", "share": 75}, "added_cations_1e14_per_cm2": {"Sn": 5.44, "Tc": 1.81}, "method": "Learned potentials made this structure. NEP89 quenched the two films, and PET-MAD relaxed them, and then, with every mass set to 25 u, melted the middle of the stack at 5000 K, held it at 3200 K for 4.5 ps, cooled it to 1400 K in 9 ps and then to 100 K, and relaxed it. r²SCAN at 500 eV (PAW, Γ point, dipole correction) then relaxed it for up to 12 steps, towards 0.12 eV/Å. Atoms tagged 0 stayed where the potentials put them, and those tagged 2 moved as one body. The undoped stacks' and crystalline oxides' values were calculated beforehand in the DFT code, with the same PAW files. A threshold shift is the vacuum step of a blank, which is the same stack with a layer of HfO₂, less this stack's. In trials with Tc alone, no chain of bonds joined the silica to the hafnia in 8 of 11 cells. The shift of such a cell is that of two separate faces with the oxide between them, and not of a bonded gate stack.", "check_against_measurements": "This method missed its check: for six elements, differences between mean shifts were 0.32 V off, where 0.25 was allowed and predicting no change gives 0.44. That supports a large change's direction, and not its size. The other quantities are unchecked. No measured shift was compared for Sn. No measured shift was compared for Tc.", "limits": "There is no silicon channel, gate metal or fixed charge, and the layer was put at the interface by hand. The potentials have no explicit long-range electrostatics. PET-MAD's energies favour large dipoles more than r²SCAN's do, so it probably exaggerates differences between layers. The slab's free faces can set its gap. The melt's height is fixed by an assumed volume for each oxide, which the added thickness mostly repeats.", "note": "This is one small glass. Its step scatters from glass to glass by 0.6 to 1.2 V, depending on the layer, so only the mean of many is a prediction. A state's shares are as the DFT code divides it among the atoms, and another division would give other shares.", "zero_of_the_shifts": "The blank only adds HfO₂ to HfO₂, which should shift nothing, yet its vacuum step lies 0.26 ± 0.05 V from that of the stack with no layer, for an unknown cause. So the zero of these shifts is unsure by about that much, and those from the blank were mostly more negative than the measured ones.", "threshold_shift_of_all_cells_V": {"mean": 0.016, "standard_error": 0.079, "cells": 110, "mean_from_the_stack_with_no_layer": 0.303}, "r2SCAN": {"vacuum_step_hafnia_less_silica_eV": -2.628, "slab_gap_eV": 0.346, "highest_filled_state_shares": {"O": 0.96, "Si": 0.03, "Hf": 0.0, "Tc": 0.0, "Sn": 0.01}, "lowest_empty_state_shares": {"O": 0.46, "Si": 0.0, "Hf": 0.03, "Tc": 0.51, "Sn": 0.0}, "threshold_shift_V": 1.362, "largest_force_left_eV_per_angstrom": 0.283, "dopants": {"Sn": {"effective_coordination_number": 4.63, "oxygen_bond_angstrom": 1.999, "share_of_its_oxygens_on_Si": 0.43, "share_of_its_oxygens_on_Hf": 0.33}, "Tc": {"effective_coordination_number": 4.77, "oxygen_bond_angstrom": 1.787, "share_of_its_oxygens_on_Si": 0.0, "share_of_its_oxygens_on_Hf": 0.8}}, "Si_O_Si_bridges": 43, "oxygens_on_one_Si": 10, "O_O_bonds": 0}, "structure_from_the_learned_potentials": {"cell_angstrom": [10.5, 10.5, 30.0], "elements": "O O Si O O O O O O Si Si O Si Si Si O O O Si O O O Si O O O Si Si O O Si O O O Si O Si O O Si O O O O O Si O Si O Si Si O O Si Si Si O O O O O Si O O O O Si Si O O O O Hf O O Hf Hf O O Hf O O O Hf O O O O O O O O O Hf O O O Hf Hf O O Hf O Hf O O Hf O Hf O Hf O O O Hf O Hf Hf O O O O O Hf Hf O Hf Hf Hf Hf O O O O O O Hf O O O O Hf O O O Tc O Sn O O O O Sn O O Sn O O O O O Tc Sn Sn Sn O O O O O O", "tags": "011110111000001011111011111000010110111000100010011000110110111011010101211221211111222112112222112221111222212121111222221121121111112211222222111111111111111111111111111", "positions_angstrom": [[4.499, 5.243, 8.088], [1.892, 2.715, 9.914], [2.883, 5.679, 12.107], [9.555, 9.594, 14.582], [5.301, 7.094, 9.874], [5.368, 9.921, 7.917], [9.577, 5.296, 10.79], [7.743, 3.165, 10.976], [0.6, 9.982, 9.97], [0.792, 3.009, 8.738], [7.914, 2.068, 6.464], [8.447, 5.785, 8.597], [2.76, 0.124, 5.723], [0.438, 2.083, 5.953], [8.89, 6.49, 9.965], [2.792, 8.955, 5.31], [2.875, 6.912, 13.167], [9.812, 7.784, 9.684], [1.751, 8.065, 13.293], [8.108, 7.545, 13.724], [9.464, 9.129, 11.981], [0.823, 3.657, 5.568], [6.208, 7.581, 11.121], [6.163, 0.97, 9.916], [8.406, 10.11, 9.941], [5.501, 4.586, 10.519], [2.592, 2.166, 11.317], [3.788, 9.513, 8.111], [1.086, 4.467, 8.019], [6.609, 2.054, 5.458], [2.963, 7.455, 6.141], [6.194, 9.178, 11.098], [4.731, 3.863, 5.833], [2.607, 0.586, 11.304], [4.586, 5.648, 9.684], [4.02, 1.155, 5.305], [6.501, 7.553, 14.017], [1.855, 8.698, 11.805], [7.423, 0.596, 12.284], [8.201, 5.135, 7.14], [9.337, 1.757, 5.71], [6.716, 5.608, 6.571], [9.757, 3.194, 12.272], [8.079, 3.522, 7.168], [2.84, 0.066, 7.342], [6.01, 0.874, 8.333], [7.677, 7.016, 10.846], [5.057, 2.26, 5.991], [9.622, 5.495, 6.37], [9.219, 3.722, 10.786], [5.082, 3.781, 11.896], [3.342, 8.028, 7.618], [1.396, 0.926, 5.263], [5.08, 5.308, 6.558], [2.077, 9.762, 10.641], [9.415, 8.445, 13.438], [7.493, 1.018, 7.654], [1.896, 2.402, 12.764], [4.08, 4.774, 12.688], [1.676, 6.366, 6.158], [3.17, 5.838, 10.488], [7.086, 10.493, 10.844], [9.879, 3.02, 9.499], [4.261, 6.503, 5.76], [3.282, 9.413, 9.632], [9.346, 9.756, 17.236], [0.707, 5.04, 6.507], [9.71, 9.257, 10.392], [0.707, 1.94, 7.535], [4.144, 2.587, 11.332], [5.08, 1.998, 7.604], [0.309, 7.861, 19.038], [9.029, 4.754, 23.198], [5.475, 10.319, 20.951], [7.296, 10.224, 19.134], [3.777, 2.167, 24.303], [7.277, 2.168, 24.305], [4.727, 5.637, 18.917], [5.526, 6.116, 24.678], [1.967, 9.064, 19.418], [5.443, 2.376, 20.977], [5.689, 7.497, 20.896], [8.997, 4.992, 21.009], [9.171, 9.151, 19.224], [0.273, 8.89, 22.922], [9.03, 3.311, 24.727], [3.777, 8.889, 22.919], [2.2, 5.44, 17.08], [8.158, 5.505, 16.941], [3.781, 6.168, 22.72], [0.762, 0.749, 16.079], [2.856, 4.126, 14.782], [7.272, 8.888, 22.92], [9.022, 10.002, 23.205], [7.275, 6.169, 22.72], [9.023, 0.868, 24.678], [2.088, 5.16, 20.99], [0.34, 6.309, 20.494], [5.525, 10.006, 23.208], [7.282, 3.639, 22.912], [2.026, 3.309, 24.721], [0.282, 1.252, 20.716], [9.08, 2.309, 20.411], [6.375, 6.339, 17.28], [0.155, 4.389, 15.184], [0.278, 6.17, 22.718], [5.53, 4.756, 23.196], [5.526, 0.871, 24.684], [0.274, 7.413, 24.308], [8.976, 10.319, 21.065], [3.776, 7.414, 24.308], [8.998, 2.165, 14.505], [9.021, 8.557, 24.732], [5.456, 4.933, 21.138], [8.781, 3.756, 19.03], [1.966, 7.584, 20.852], [7.459, 6.441, 20.639], [0.276, 2.166, 24.302], [2.025, 6.114, 24.674], [3.78, 3.638, 22.91], [2.026, 0.867, 24.675], [0.273, 0.919, 22.719], [4.081, 3.14, 19.022], [7.208, 1.099, 20.584], [7.272, 7.413, 24.309], [4.877, 4.598, 16.597], [10.123, 5.485, 16.71], [2.025, 10.001, 23.203], [5.7, 8.867, 19.399], [3.734, 6.481, 20.593], [1.96, 9.007, 14.574], [6.893, 2.632, 19.118], [1.894, 2.36, 20.573], [2.126, 10.326, 21.115], [3.783, 0.919, 22.721], [2.025, 8.556, 24.731], [3.579, 1.36, 20.614], [7.139, 0.868, 16.271], [7.273, 0.919, 22.722], [0.278, 3.639, 22.908], [5.522, 8.56, 24.737], [2.029, 4.753, 23.196], [9.026, 6.116, 24.676], [5.528, 3.313, 24.723], [6.128, 3.336, 13.049], [3.196, 4.225, 16.426], [6.207, 6.662, 15.339], [5.829, 9.986, 15.985], [0.324, 10.451, 19.254], [5.631, 8.493, 17.317], [10.482, 7.256, 16.279], [7.054, 4.992, 19.118], [7.852, 2.389, 12.894], [9.07, 7.587, 20.758], [3.803, 8.159, 19.324], [0.737, 3.758, 13.481], [2.628, 2.7, 17.069], [0.225, 7.467, 13.455], [5.803, 7.077, 12.615], [10.347, 5.101, 18.766], [9.321, 2.656, 17.517], [5.503, 3.825, 19.638], [9.112, 1.108, 16.202], [2.605, 0.615, 16.937], [0.471, 9.128, 15.963], [1.411, 5.051, 12.195], [7.329, 7.57, 18.854], [5.994, 9.066, 14.297], [4.233, 0.608, 15.914], [2.005, 9.229, 17.331], [3.35, 0.386, 18.859]]}, "structure_after_r2SCAN": {"cell_angstrom": [10.5, 10.5, 30.0], "elements": "O O Si O O O O O O Si Si O Si Si Si O O O Si O O O Si O O O Si Si O O Si O O O Si O Si O O Si O O O O O Si O Si O Si Si O O Si Si Si O O O O O Si O O O O Si Si O O O O Hf O O Hf Hf O O Hf O O O Hf O O O O O O O O O Hf O O O Hf Hf O O Hf O Hf O O Hf O Hf O Hf O O O Hf O Hf Hf O O O O O Hf Hf O Hf Hf Hf Hf O O O O O O Hf O O O O Hf O O O Tc O Sn O O O O Sn O O Sn O O O O O Tc Sn Sn Sn O O O O O O", "tags": "011110111000001011111011111000010110111000100010011000110110111011010101211221211111222112112222112221111222212121111222221121121111112211222222111111111111111111111111111", "positions_angstrom": [[4.499, 5.243, 8.088], [1.873, 2.74, 9.94], [2.881, 5.783, 12.072], [9.502, 9.742, 14.477], [5.353, 7.118, 9.751], [5.368, 9.921, 7.917], [9.584, 5.331, 10.79], [7.725, 3.245, 10.949], [0.642, 10.018, 9.809], [0.792, 3.009, 8.738], [7.914, 2.068, 6.464], [8.447, 5.785, 8.597], [2.76, 0.124, 5.723], [0.438, 2.083, 5.953], [8.931, 6.519, 9.922], [2.792, 8.955, 5.31], [2.874, 6.99, 13.176], [9.878, 7.795, 9.642], [1.733, 8.141, 13.214], [8.071, 7.792, 13.458], [9.61, 9.325, 11.858], [0.823, 3.657, 5.568], [6.233, 7.611, 11.001], [6.172, 1.004, 9.916], [8.395, 10.087, 9.837], [5.452, 4.621, 10.518], [2.568, 2.194, 11.332], [3.788, 9.513, 8.111], [1.086, 4.467, 8.019], [6.609, 2.054, 5.458], [2.963, 7.455, 6.141], [6.21, 9.203, 11.071], [4.731, 3.863, 5.833], [2.43, 0.618, 11.401], [4.586, 5.692, 9.648], [4.02, 1.155, 5.305], [6.503, 7.639, 13.806], [1.852, 8.685, 11.701], [7.502, 0.604, 12.218], [8.201, 5.135, 7.14], [9.337, 1.757, 5.71], [6.716, 5.608, 6.571], [9.75, 3.214, 12.246], [8.079, 3.522, 7.168], [2.84, 0.066, 7.342], [6.01, 0.874, 8.333], [7.724, 7.094, 10.78], [5.057, 2.26, 5.991], [9.622, 5.495, 6.37], [9.216, 3.761, 10.753], [5.019, 3.794, 11.865], [3.342, 8.028, 7.618], [1.396, 0.926, 5.263], [5.08, 5.308, 6.558], [2.065, 9.814, 10.589], [9.42, 8.627, 13.277], [7.493, 1.018, 7.654], [1.978, 2.57, 12.805], [4.001, 4.783, 12.652], [1.676, 6.366, 6.158], [3.192, 5.963, 10.472], [7.114, 10.503, 10.783], [9.869, 3.032, 9.488], [4.261, 6.503, 5.76], [3.334, 9.52, 9.653], [9.188, 9.713, 17.117], [0.707, 5.04, 6.507], [9.754, 9.306, 10.249], [0.707, 1.94, 7.535], [4.134, 2.557, 11.308], [5.08, 1.998, 7.604], [0.077, 7.766, 18.903], [8.792, 4.733, 23.103], [5.223, 10.326, 20.788], [7.086, 10.167, 19.049], [3.541, 2.146, 24.208], [7.041, 2.147, 24.21], [3.991, 4.959, 19.127], [5.29, 6.095, 24.583], [1.749, 8.98, 19.281], [5.197, 2.458, 21.055], [5.435, 7.432, 20.69], [8.702, 4.96, 20.869], [8.956, 9.097, 19.086], [0.037, 8.87, 22.827], [8.793, 3.291, 24.632], [3.54, 8.869, 22.824], [1.991, 5.545, 17.129], [8.213, 5.346, 17.022], [3.544, 6.147, 22.624], [0.651, 0.798, 16.071], [2.902, 4.504, 14.836], [7.035, 8.868, 22.825], [8.785, 9.982, 23.11], [7.038, 6.149, 22.624], [8.786, 0.847, 24.582], [1.804, 5.114, 20.963], [0.059, 6.258, 20.406], [5.288, 9.985, 23.113], [7.045, 3.619, 22.816], [1.79, 3.288, 24.626], [0.087, 1.225, 20.598], [8.904, 2.278, 20.232], [6.498, 6.374, 17.03], [0.205, 4.378, 15.169], [0.041, 6.149, 22.623], [5.293, 4.735, 23.101], [5.289, 0.85, 24.589], [0.037, 7.392, 24.213], [8.748, 10.306, 20.964], [3.539, 7.393, 24.213], [8.817, 2.245, 14.486], [8.784, 8.537, 24.637], [5.385, 4.908, 21.052], [8.543, 3.772, 18.794], [1.707, 7.54, 20.761], [7.202, 6.385, 20.521], [0.039, 2.146, 24.207], [1.788, 6.093, 24.579], [3.543, 3.617, 22.814], [1.789, 0.846, 24.58], [0.036, 0.898, 22.623], [4.168, 2.516, 18.898], [7.094, 1.045, 20.486], [7.035, 7.393, 24.214], [4.838, 5.052, 16.704], [10.218, 5.502, 16.682], [1.788, 9.98, 23.108], [5.431, 8.825, 19.228], [3.399, 6.414, 20.561], [1.889, 9.106, 14.495], [6.711, 2.619, 19.098], [1.73, 2.272, 20.402], [1.923, 10.249, 21.008], [3.546, 0.898, 22.626], [1.788, 8.536, 24.636], [3.39, 1.224, 20.507], [6.991, 0.802, 16.171], [7.036, 0.899, 22.626], [0.041, 3.618, 22.812], [5.286, 8.54, 24.642], [1.792, 4.732, 23.101], [8.789, 6.095, 24.581], [5.291, 3.293, 24.628], [6.066, 3.348, 13.018], [3.175, 4.482, 16.472], [6.462, 6.699, 15.136], [5.659, 9.97, 15.836], [0.119, 10.368, 19.18], [5.491, 8.456, 17.161], [10.294, 7.266, 16.118], [6.615, 4.99, 18.92], [7.79, 2.427, 12.814], [8.824, 7.554, 20.66], [3.561, 7.953, 19.146], [0.714, 3.891, 13.378], [2.776, 2.858, 16.937], [0.182, 7.593, 13.389], [5.784, 7.053, 12.474], [10.227, 4.999, 18.744], [9.109, 2.554, 17.436], [5.232, 3.687, 19.634], [8.957, 1.06, 16.061], [2.468, 0.61, 16.856], [0.362, 9.133, 15.845], [1.372, 5.224, 12.15], [7.17, 7.536, 18.718], [5.808, 9.059, 14.152], [4.087, 0.61, 15.842], [1.841, 9.188, 17.22], [3.167, 0.184, 18.76]]}, "run_times": ["melt and quench of 2 cells with the learned potential PET-MAD, 64 runs (171 atoms): 4,347 to 7,940 s each on 4 vCPUs (AMD EPYC).", "r²SCAN relaxation, 126 runs (171 atoms): 133 to 1,594 s each on 16 vCPUs (AMD EPYC, Intel Xeon).", "HSE06 single point, 4 runs (171 atoms): 742 to 1,314 s each on 16 vCPUs (AMD EPYC)."]}